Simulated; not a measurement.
{"formula": "Cr3Ir5", "space_group": "I4/mmm", "property": "Mössbauer parameters", "of": {"nucleus": "193Ir"}, "method": {"name": "r²SCAN", "program": "dft", "known_error": "These runs use the DFT code's usual PAW data, as the ground state did."}, "notes": ["The hyperfine field rests on the calculated magnetic order, leaves out its orbital and dipolar parts, which can be as large, and isn't given as a value. It has hardly been tested at this nucleus, and may be several times off.", "Spin–orbit coupling is left out, which can move the gradients at and beside Ir. In our tests it moved some heavy elements' by next to nothing, and Bi's in Bi₂Se₃ by over half.", "The gradients are those of the magnetic state, whose order, uneven filling of the orbitals or slight distortion can give a site a gradient or an asymmetry that the structure's symmetry forbids.", "The remaining notes are on the crystal's structure and ground state.", "r²SCAN can give a metal moments that are too large, or that the real one lacks, and can choose the wrong order.", "r²SCAN's large moments on Cr made several metals' volumes over 5% too large in our tests."], "values": {"sites": {"Ir1": {"isomer_shift_mm_per_s": 0.71, "quadrupole_splitting_mm_per_s": -0.78, "Vzz_1e21_V_per_m2": -5.08, "asymmetry": 0, "Vzz_axis": "along c", "contact_hyperfine_field_T": null}, "Ir2": {"isomer_shift_mm_per_s": 0.9, "quadrupole_splitting_mm_per_s": 0.86, "Vzz_1e21_V_per_m2": 5.29, "asymmetry": 0.58, "Vzz_axis": "along c", "contact_hyperfine_field_T": null}}, "mean_isomer_shift_mm_per_s": 0.86}, "structure": {"cell": {"a": 3.808, "c": 15.135}, "sites": [["Cr", "2a", 0, 0, 0], ["Cr", "4e", 0, 0, 0.2477], ["Ir", "2b", 0, 0, 0.5], ["Ir", "8g", 0, 0.5, 0.1252]], "relaxed_in": "r²SCAN", "starting_structure": "a calculated one from the Alexandria database"}, "ground_state": {"method": "r²SCAN", "program": "dft", "energy_above_hull_meV_per_atom": 0, "magnetic_order": "antiferromagnetic"}, "notes_on_the_results": {"notes": ["The parameters are for atoms at rest. Velocities are for the γ ray of 73 keV. The splitting has the sign of eQVzz, for the ground level's tabulated quadrupole moment Q of +751 mb (Stone, IAEA, INDC(NDS)-0833, 2021). A site's number counts its element's sites in the structure's order.", "At Ir1 the calculation gives a contact hyperfine field of size 72.5 T.", "At Ir2 the calculation gives a contact hyperfine field of size 28.2 T.", "By Löwdin's projections in the DFT code, Ir1's d orbitals hold 7.85 electrons, and dxy + dx²−y² − (dxz + dyz)/2 − dz² is +0.06, with z along the axis of Vzz; Ir2's d orbitals hold 7.91 electrons, and dxy + dx²−y² − (dxz + dyz)/2 − dz² is −0.06, with z along the axis of Vzz. These counts move charge from anions to cations, so they compare only between sites with like neighbours, and to about 0.03 electron. A positive imbalance makes Vzz more positive, but uneven p orbitals, which aren't counted, often outweigh it.", "The isomer shift is against Ir metal, from the density at the nucleus by a straight line that is fitted to the measured shifts of 7 sites. So few sites make the known error itself unsure, and five of them are complex ions, which we calculated in salts of our own choice."]}, "run_times": {"this_property": ["r²SCAN single point with electric field gradients (16 atoms, 864 k-points, spin-polarised): 58 s on 16 vCPUs (Intel Xeon).", "r²SCAN single point with electric field gradients on a coarser k-mesh as a check (16 atoms, 392 k-points, spin-polarised): 2.0 min on 4 vCPUs (Intel Xeon).", "r²SCAN single point (16 atoms, 392 k-points, spin-polarised): 25 s on 16 vCPUs (AMD EPYC).", "Together these used 30 vCPU-minutes."]}}